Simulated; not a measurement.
{"material": "amorphous Ge₃₅Si₁₃Sb₁₁Se₂₉.₅Te₁₁.₅", "family": "chalcogenide glasses", "design": {"Ge": 35, "As": 0, "Sb": 11, "Si": 13, "Ga": 0, "chalcogens": {"Se": 72, "Te": 28}}, "nominal_atomic_percent": {"Ge": 35, "Si": 13, "Sb": 11, "Se": 29.52, "Te": 11.48}, "method": "A learned potential (a NEP fitted to r²SCAN-D3) cooled 16 melts of about 400 atoms from 1400 K at 0.5 K/ps in LAMMPS. The melts were cooled under 0.1 GPa, which was then released. The densities and neighbours are the potential's, at 300 K, over the 16 that stayed amorphous. The mean coordination counts an atom's neighbours, which lie within 1.18 times the sum of the covalent radii. The neighbours are counted in the same way. The rest are means over small cells, which the potential quenched faster. r²SCAN-D3 in the DFT code relaxed the atoms without spin, in a cell whose volume the potential had set, and HSE06 was run on the result. A gap lies between a cell's highest filled and lowest empty levels at Γ. The gap without tail states leaves about four orbitals per hundred atoms out of each band. The formation energy is from the elements' crystals, with no correction. The quench is many orders of magnitude faster than any real melt's, and the glass has no hydrogen or pores, so a deposited film may be denser or lighter. This composition may crystallise or unmix when it is really melted. In tests r²SCAN-D3 lowered the potential's resting cells by 20 to 75 meV/atom, so the potential's structures are approximate.", "check_against_measurements": {"summary": "This method's density was compared with 44 bulk chalcogenide glasses. It was 5% low on average and 12% low at worst, and a change between any two was off by 4.4% (root mean square). Between like glasses of one series it did no better than keeping the volume of an atom constant. The error follows the composition, for a reason that is unchecked. Ge–As–Se glasses with at most 25% Ge and at least 60% Se were 6 to 10% too light and GeS₂ 12%, while selenides with 33 to 40% Ge were within 2%, glasses with Ga within about 3%, and tellurides 0 to 5% too light. The number density is the same quantity over the known mean mass, so it has the same errors. No deposited film was compared, and nor was any gap, formation energy or coordination number.", "properties": {"density": {"bar": "met", "least_change_taken_as_resolved": "13%"}, "number density": {"bar": "met", "least_change_taken_as_resolved": "13%"}}}, "density_g_per_cm3": {"mean": 4.574, "standard_error": 0.013}, "atoms_per_nm3": {"mean": 34.246, "standard_error": 0.099}, "mean_coordination": {"mean": 3.141, "standard_error": 0.005}, "formation_energy_ev_per_atom": {"mean": -0.044, "standard_error": 0.007}, "r2scan_gap_ev": {"mean": 0.62, "standard_error": 0.028}, "r2scan_gap_without_tail_states_ev": {"mean": 1.206, "standard_error": 0.052}, "hse06_gap_ev": {"mean": 0.875, "standard_error": 0.035}, "hse06_gap_without_tail_states_ev": {"mean": 1.527, "standard_error": 0.061}, "each_glass_density_g_per_cm3": [4.597, 4.591, 4.562, 4.558, 4.622, 4.609, 4.613, 4.622, 4.511, 4.617, 4.51, 4.589, 4.656, 4.535, 4.524, 4.461], "neighbours": {"Ge": {"Ge": {"number": 1.685, "distance_angstrom": 2.506}, "Sb": {"number": 0.525, "distance_angstrom": 2.727}, "Si": {"number": 0.272, "distance_angstrom": 2.421}, "Se": {"number": 0.832, "distance_angstrom": 2.489}, "Te": {"number": 0.515, "distance_angstrom": 2.71}}, "Sb": {"Ge": {"number": 1.67, "distance_angstrom": 2.727}, "Sb": {"number": 0.861, "distance_angstrom": 2.964}, "Si": {"number": 0.188, "distance_angstrom": 2.639}, "Se": {"number": 0.311, "distance_angstrom": 2.714}, "Te": {"number": 0.374, "distance_angstrom": 2.929}}, "Si": {"Ge": {"number": 0.732, "distance_angstrom": 2.421}, "Sb": {"number": 0.159, "distance_angstrom": 2.639}, "Si": {"number": 0.349, "distance_angstrom": 2.366}, "Se": {"number": 2.371, "distance_angstrom": 2.299}, "Te": {"number": 0.391, "distance_angstrom": 2.543}}, "Se": {"Ge": {"number": 0.987, "distance_angstrom": 2.489}, "Sb": {"number": 0.116, "distance_angstrom": 2.714}, "Si": {"number": 1.044, "distance_angstrom": 2.299}}, "Te": {"Ge": {"number": 1.57, "distance_angstrom": 2.71}, "Sb": {"number": 0.358, "distance_angstrom": 2.929}, "Si": {"number": 0.442, "distance_angstrom": 2.543}}}, "small_cells": {"asked": 6, "relaxed": 6, "with_hse06": 6, "whose_relaxation_ended_early": 0, "with_crystalline_order": 0}, "run_times": ["a learned potential's quench at 0.5 K/ps in LAMMPS, 4 melts to a run, 4 runs (400 atoms): 5,866 to 6,718 s each on 4 vCPUs (AMD EPYC).", "a learned potential's quench of 6 small cells in LAMMPS (77 atoms): 241 s on 4 vCPUs (AMD EPYC).", "r²SCAN-D3 relaxation, 6 runs (77 to 83 atoms): 53 to 199 s each on 16 vCPUs (AMD EPYC).", "r²SCAN-D3 single point, 6 runs (77 to 83 atoms): 8 to 15 s each on 16 vCPUs (AMD EPYC, Intel Xeon).", "HSE06 single point, 6 runs (77 to 83 atoms): 25 to 82 s each on 16 vCPUs (AMD EPYC, Intel Xeon)."]}